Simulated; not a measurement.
{"formula": "Be3Mn4Ge3O12S", "space_group": "P-43n", "property": "infrared spectrum", "method": {"name": "r²SCAN+U (U = 1.7 eV on Mn), from the harmonic vibrations at Γ and the Born charges, with those charges from Berry phases, and with the electronic permittivity in HSE06", "program": "dft", "known_error": "In our tests of r²SCAN on 200 measured infrared and Raman lines of 41 crystals, half of the frequencies were within 1.6% and nine in ten within 7%, soft ones worst, but no intensity was compared with a measurement; none of those tests was on a magnet."}, "notes": ["By symmetry, the optical modes are 4A1 + 10E, seen in Raman spectra alone; 18T2, seen in both Raman and infrared spectra; and 6A2 + 17T1, seen in neither.", "Only a few kinds of bond are examined in naming a mode's motion, so it may also stretch others.", "The magnetic order has less symmetry than the atoms, and the modes are averaged over its domains, so any splitting that it causes is left out.", "The lines are at their harmonic, transverse frequencies. Stability away from Γ wasn't calculated. Intensities are areas, averaged over directions and for a mole of the formula as it's written. A relative one has the largest as 100, and is null where symmetry forbids the line. Only the main shares of the kinetic energy are given.", "The remaining notes are on the crystal's structure and ground state.", "In our tests on oxides, the gap in r²SCAN with a U missed measured ones by 0.5 eV on average, and was about as often too wide as too narrow.", "r²SCAN+U can choose the wrong magnetic order, or give one to a crystal that really has none."], "caution": "Some of these results are doubtful; see the notes after them.", "structure": {"cell": {"a": 8.458}, "sites": [["Be", "6c", 0.25, 0.5, 0], ["Mn", "8e", 0.1676, 0.1676, 0.1676], ["Ge", "6d", 0.25, 0, 0.5], ["O", "24i", 0.0916, 0.3545, 0.6346], ["S", "2a", 0, 0, 0]], "relaxed_in": "r²SCAN+U (U = 1.7 eV on Mn)", "starting_structure": "a calculated one from the Materials Project"}, "values": {"infrared_active_lines": 18, "strongest_line_cm-1": 767, "its_intensity_km_per_mol": 5801, "total_intensity_km_per_mol": 14377, "highest_polar_longitudinal_frequency_cm-1": 878, "lines": [{"frequency_cm-1": 87, "symmetry": "T1", "relative_intensity": null, "raman_active": false, "kinetic_energy": "Mn 61%"}, {"frequency_cm-1": 101, "symmetry": "T1", "relative_intensity": null, "raman_active": false, "kinetic_energy": "Mn 46%, Ge 29%, O 23%"}, {"frequency_cm-1": 107, "symmetry": "T2", "relative_intensity": 1, "raman_active": true, "kinetic_energy": "Ge 44%, O 37%, Mn 16%"}, {"frequency_cm-1": 125, "symmetry": "T2", "relative_intensity": 0, "raman_active": true, "kinetic_energy": "Mn 64%"}, {"frequency_cm-1": 130, "symmetry": "E", "relative_intensity": null, "raman_active": true, "kinetic_energy": "Ge 41%, O 30%, Mn 27%"}, {"frequency_cm-1": 132, "symmetry": "T1", "relative_intensity": null, "raman_active": false, "kinetic_energy": "Mn 65%, O 27%"}, {"frequency_cm-1": 146, "symmetry": "T2", "relative_intensity": 2, "raman_active": true, "kinetic_energy": "O 57%, Mn 23%, Ge 17%"}, {"frequency_cm-1": 153, "symmetry": "T2", "relative_intensity": 3, "raman_active": true, "kinetic_energy": "Mn 62%, O 24%"}, {"frequency_cm-1": 159, "symmetry": "A2", "relative_intensity": null, "raman_active": false, "kinetic_energy": "Ge 74%, O 20%"}, {"frequency_cm-1": 178, "symmetry": "E", "relative_intensity": null, "raman_active": true, "kinetic_energy": "Mn 91%"}, {"frequency_cm-1": 181, "symmetry": "T1", "relative_intensity": null, "raman_active": false, "kinetic_energy": "O 58%, Ge 24%"}, {"frequency_cm-1": 197, "symmetry": "A1", "relative_intensity": null, "raman_active": true, "kinetic_energy": "Mn 83%, O 17%"}, {"frequency_cm-1": 200, "symmetry": "T1", "relative_intensity": null, "raman_active": false, "kinetic_energy": "O 69%, Mn 28%"}, {"frequency_cm-1": 213, "symmetry": "T2", "relative_intensity": 1, "raman_active": true, "kinetic_energy": "O 40%, Ge 32%, Mn 23%"}, {"frequency_cm-1": 216, "symmetry": "E", "relative_intensity": null, "raman_active": true, "kinetic_energy": "Mn 65%, O 19%, Ge 16%"}, {"frequency_cm-1": 218, "symmetry": "A2", "relative_intensity": null, "raman_active": false, "kinetic_energy": "Mn 87%"}, {"frequency_cm-1": 234, "symmetry": "T1", "relative_intensity": null, "raman_active": false, "kinetic_energy": "O 91%"}, {"frequency_cm-1": 243, "symmetry": "T2", "relative_intensity": 6, "raman_active": true, "kinetic_energy": "O 52%, Ge 25%, Mn 17%"}, {"frequency_cm-1": 259, "symmetry": "T1", "relative_intensity": null, "raman_active": false, "kinetic_energy": "Ge 35%, S 28%, Mn 18%"}, {"frequency_cm-1": 270, "symmetry": "T1", "relative_intensity": null, "raman_active": false, "kinetic_energy": "O 42%, Ge 27%, S 17%"}, {"frequency_cm-1": 274, "symmetry": "E", "relative_intensity": null, "raman_active": true, "kinetic_energy": "O 87%"}, {"frequency_cm-1": 279, "symmetry": "T2", "relative_intensity": 12, "raman_active": true, "kinetic_energy": "S 58%, Mn 26%"}, {"frequency_cm-1": 287, "symmetry": "A1", "relative_intensity": null, "raman_active": true, "kinetic_energy": "O 86%"}, {"frequency_cm-1": 296, "symmetry": "T2", "relative_intensity": 2, "raman_active": true, "kinetic_energy": "O 59%, Ge 30%"}, {"frequency_cm-1": 300, "symmetry": "T1", "relative_intensity": null, "raman_active": false, "kinetic_energy": "Mn 34%, S 31%, O 18%"}, {"frequency_cm-1": 304, "symmetry": "T2", "relative_intensity": 0, "raman_active": true, "kinetic_energy": "O 53%, Ge 24%, Mn 16%"}, {"frequency_cm-1": 340, "symmetry": "E", "relative_intensity": null, "raman_active": true, "kinetic_energy": "O 76%, Ge 21%"}, {"frequency_cm-1": 340, "symmetry": "A2", "relative_intensity": null, "raman_active": false, "kinetic_energy": "O 84%"}, {"frequency_cm-1": 431, "symmetry": "T1", "relative_intensity": null, "raman_active": false, "kinetic_energy": "O 70%"}, {"frequency_cm-1": 449, "symmetry": "T2", "relative_intensity": 42, "raman_active": true, "kinetic_energy": "O 69%, Be 16%"}, {"frequency_cm-1": 458, "symmetry": "T1", "relative_intensity": null, "raman_active": false, "kinetic_energy": "O 71%, Be 16%"}, {"frequency_cm-1": 475, "symmetry": "T2", "relative_intensity": 1, "raman_active": true, "kinetic_energy": "O 70%, Be 16%"}, {"frequency_cm-1": 520, "symmetry": "T2", "relative_intensity": 0, "raman_active": true, "kinetic_energy": "O 77%, Be 16%"}, {"frequency_cm-1": 520, "symmetry": "E", "relative_intensity": null, "raman_active": true, "kinetic_energy": "O 90%"}, {"frequency_cm-1": 559, "symmetry": "T1", "relative_intensity": null, "raman_active": false, "kinetic_energy": "O 89%"}, {"frequency_cm-1": 564, "symmetry": "A2", "relative_intensity": null, "raman_active": false, "kinetic_energy": "O 80%"}, {"frequency_cm-1": 586, "symmetry": "E", "relative_intensity": null, "raman_active": true, "kinetic_energy": "O 90%"}, {"frequency_cm-1": 587, "symmetry": "A1", "relative_intensity": null, "raman_active": true, "kinetic_energy": "O 96%"}, {"frequency_cm-1": 640, "symmetry": "E", "relative_intensity": null, "raman_active": true, "kinetic_energy": "Be 52%, O 44%"}, {"frequency_cm-1": 663, "symmetry": "T2", "relative_intensity": 4, "raman_active": true, "kinetic_energy": "Be 61%, O 28%", "motion": "stretches Be–O"}, {"frequency_cm-1": 695, "symmetry": "T1", "relative_intensity": null, "raman_active": false, "kinetic_energy": "O 50%, Be 47%"}, {"frequency_cm-1": 718, "symmetry": "A2", "relative_intensity": null, "raman_active": false, "kinetic_energy": "Be 72%, O 22%", "motion": "stretches Be–O"}, {"frequency_cm-1": 718, "symmetry": "T2", "relative_intensity": 69, "raman_active": true, "kinetic_energy": "Be 61%, O 30%", "motion": "stretches Be–O"}, {"frequency_cm-1": 735, "symmetry": "T1", "relative_intensity": null, "raman_active": false, "kinetic_energy": "Be 52%, O 43%", "motion": "stretches Be–O"}, {"frequency_cm-1": 735, "symmetry": "T2", "relative_intensity": 0, "raman_active": true, "kinetic_energy": "Be 55%, O 40%", "motion": "stretches Be–O"}, {"frequency_cm-1": 752, "symmetry": "A2", "relative_intensity": null, "raman_active": false, "kinetic_energy": "O 82%"}, {"frequency_cm-1": 767, "symmetry": "T2", "relative_intensity": 100, "raman_active": true, "kinetic_energy": "O 77%"}, {"frequency_cm-1": 771, "symmetry": "T2", "relative_intensity": 4, "raman_active": true, "kinetic_energy": "O 80%"}, {"frequency_cm-1": 774, "symmetry": "T1", "relative_intensity": null, "raman_active": false, "kinetic_energy": "O 76%, Be 16%", "motion": "stretches Be–O"}, {"frequency_cm-1": 779, "symmetry": "T2", "relative_intensity": 0, "raman_active": true, "kinetic_energy": "O 62%, Be 33%", "motion": "stretches Be–O"}, {"frequency_cm-1": 806, "symmetry": "A1", "relative_intensity": null, "raman_active": true, "kinetic_energy": "O 100%"}, {"frequency_cm-1": 814, "symmetry": "E", "relative_intensity": null, "raman_active": true, "kinetic_energy": "O 88%"}, {"frequency_cm-1": 827, "symmetry": "T1", "relative_intensity": null, "raman_active": false, "kinetic_energy": "O 86%"}, {"frequency_cm-1": 862, "symmetry": "E", "relative_intensity": null, "raman_active": true, "kinetic_energy": "O 68%, Be 31%", "motion": "stretches Be–O"}, {"frequency_cm-1": 879, "symmetry": "T1", "relative_intensity": null, "raman_active": false, "kinetic_energy": "O 60%, Be 38%", "motion": "stretches Be–O"}]}, "ground_state": {"method": "r²SCAN+U", "program": "dft", "energy_above_hull_meV_per_atom": 0, "magnetic_order": "antiferromagnetic"}, "notes_on_the_results": {"notes": ["Those differ slightly, which adds to the error of any difference between the runs, and can by itself fail a check.", "The field's k-mesh was a little too coarse. So HSE06's response is corrected by half of the change that PBEsol+U shows from that mesh to a converged one, since HSE06's electronic permittivity changed by about that share in our tests. Uncorrected, the mean electronic permittivity is 3.09. In our tests HSE06's electronic permittivity was 5% below the measured one in MnO, and 7 to 25% below PBEsol+U's in four oxides.", "The Born charges, as means over directions and each element's atoms, are 1.95 for Be, 2.13 for Mn, 3.20 for Ge, −1.87 for O and −1.51 for S. A line's dipole needn't follow from the mean Born charges, since their principal values run from −2.33 to −1.19 for O. A flat surface's strongest phonon polariton, at which the permittivity is −1, lies at 848 cm⁻¹."]}, "run_times": {"this_property": ["r²SCAN+U finite-difference Γ-point phonons with their ground state (46 atoms, 3×3×3 k-mesh, spin-polarised): 67 min on 16 vCPUs (Intel Xeon).", "r²SCAN+U single point with Berry-phase polarisation, 37 runs (46 atoms, 3×3×3 k-mesh, spin-polarised): 15 s to 1.7 min each on 16 vCPUs, summing to 31 min.", "HSE06 single point (46 atoms, 4 k-points, spin-polarised): 56 s on 16 vCPUs (Intel Xeon).", "HSE06 DFPT permittivity and Born charges with their ground state (46 atoms, 4 k-points, spin-polarised): 18 min on 32 vCPUs (Intel Xeon).", "PBEsol+U single point, 2 runs (46 atoms, spin-polarised): 15 s (3×3×3 k-mesh) and 63 s (5×5×5 k-mesh) on 16 vCPUs.", "PBEsol+U single point with band energies, 2 runs (46 atoms, 5×5×5 k-mesh, spin-polarised): 2.1 min (bands at 37 k-points) and 2.6 min (bands at 59 k-points) on 16 vCPUs (Intel Xeon).", "PBEsol+U DFPT permittivity and Born charges with their ground state (46 atoms, 4 k-points, spin-polarised): 4.0 min on 16 vCPUs (Intel Xeon).", "PBEsol+U DFPT permittivity and Born charges with their ground state (46 atoms, 32 k-points, further k-points of its own for the field's response, spin-polarised): 3.3 min on 16 vCPUs (Intel Xeon).", "Together these used 39 vCPU-hours."]}}